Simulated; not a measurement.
{"step": "CpH* → (Cp)* + H*", "abbreviations": {"CpH": "cyclopentadiene, C5H6", "Cp": "cyclopentadienyl, C5H5"}, "face": "Rh(211)", "about": "Part of a network of reactions for the thermal atomic layer deposition of Rh on itself. The slab was cut from the crystal at rev-vdW-DF2's lattice (a = 3.811 Å), and is 8.4 Å thick, with its lowest 50% of atoms held. It has (111) terraces three atoms wide, between (100) steps. In rev-vdW-DF2's tests of this slab with Cl, CO and an adatom, a finer k-mesh than the energies' moved an energy of adsorption by up to 0.02 eV (1.3%), a wider cell (where the site was the same) by 0.006 eV (0.4%), and more held layers by 0.03 eV (1.7%), where the percentages are of those energies' mean size. The clean slab has no moment in rev-vdW-DF2, but r²SCAN+rVV10 has a magnetic state that is 2 meV an atom lower, which isn't used.", "method": "Plane-wave PAW DFT in our DFT code. rev-vdW-DF2 made the structures and vibrations, from starts that learned potentials proposed, and r²SCAN+rVV10, optB88-vdW and RPBE are single points on those structures. optB88-vdW is close kin to rev-vdW-DF2, so their agreement shows little, and RPBE has no dispersion, so it binds large fragments too weakly. A star marks what is adsorbed. Each fragment is alone in its cell on a clean face, where a film that grows is crowded and rough. Energies are electronic, with no zero-point energy unless they say so. The slab is Rh72, with its lowest 36 atoms held, in a cell of 1.07 nm² by 25 Å, with a dipole correction. Its k-mesh is 2×2 shifted for structures and 3×3 for energies, which are extrapolated from a Gaussian smearing of 0.2 eV. Each energy had a search for lower electronic states. rev-vdW-DF2's also tested for a magnet, and the other methods have spin only where it found one. Wavenumbers are with the slab held still, so by the reduced mass the stretch of a bond to one of its atoms is too low, by up to about half where that atom is much the lighter. Reactants and products are each at their lowest found, and apart, from runs that aren't among those timed here. Free molecules and solids were relaxed in rev-vdW-DF2 too, in cells and meshes of their own, and each method has one cutoff for them and the slab. Atoms count as bonded within 1.22 times the sum of their covalent radii plus 0.1 Å, and hollows of different stacking aren't told apart.", "search": "The learned potential PET-MAD began 18 scans and 40 guesses with the bonds half made, and refined the lowest, which it also tried at 24 other places. Another learned potential climbed from 32 copies of the lowest tops. DFT tried 3 of the lowest paths, and a lower one may exist. Moves between sites and conformers are taken to be faster than the step. One calculator jumped between all these structures, which is the likely cause of any warning on its trajectory's energy.", "known_errors": ["Against 15 barriers of small molecules on Ru, Rh, Ir and NiAl, derived from measurements (three are those of functionals that match molecular beams, one of them RPBE), the mean absolute error was 0.41 eV (46% of the mean size) in rev-vdW-DF2, 0.50 (55%) in r²SCAN+rVV10, 0.35 (39%) in optB88-vdW and 0.16 (18%) in RPBE. On average rev-vdW-DF2 put the 7 from the gas 0.56 eV (77%) too low, the 5 splittings on the surface 0.29 eV (31%) too low and the 3 recombinations 0.28 eV (22%) too high. In rev-vdW-DF2, 29 differences between them of over 0.2 eV (0.87 on average) were 58% off, and 86% had the right sign. So rev-vdW-DF2 missed our pass mark (0.2 eV and 25%, with differences under 50% off and 85% right in sign). RPBE met it. Trends between faces are barely tested. No measured case had a halogen, a precursor or a large ligand, or was on Mo or a silicide.", "A random 162 steps were searched again on PET-MAD alone, about three times as hard and from another seed. In rev-vdW-DF2 its top was over 0.1 eV lower (about 14% of a typical barrier) in 24, and that much higher in 11. Only 10 of the lower ones were converged saddles that lead to the products, and those were at most 0.5 eV lower.", "As a test of the program alone, VASP made r²SCAN+rVV10 single points on the same structures for 1099 steps of smaller fragments without spin. Its barriers differed from our DFT code's by a mean 0.004 eV (0.6% of their mean size), and by at most 0.03."], "outcome": "The top is a saddle that was converged on DFT's forces, with a negative curvature along its mode. DFT relaxations from its two sides gave the structures before and after it. Those could stop at 0.05 eV/Å, so either may be a shelf and no true minimum.", "top_above_the_reactants_eV": {"rev-vdW-DF2": 0.56, "r²SCAN+rVV10": 0.55, "optB88-vdW": 0.67, "RPBE": 0.74, "range": "0.19 eV, 30% of their mean size (0.12 eV without RPBE)"}, "top_above_the_free_molecule_eV": {"rev-vdW-DF2": -2.22, "r²SCAN+rVV10": -2.58, "optB88-vdW": -2.05, "RPBE": -0.79, "range": "1.79 eV, 94% of their mean size (0.53 eV without RPBE)", "signs": "agree"}, "reaction_energy_eV": {"rev-vdW-DF2": -0.3, "r²SCAN+rVV10": -0.38, "optB88-vdW": -0.23, "RPBE": -0.14, "range": "0.24 eV, 91% of their mean size (0.15 eV without RPBE)", "signs": "agree"}, "rates": {"about": "By transition-state theory, at kT/h over the highest in free energy of the top and the two sides, with no tunnelling, diffusion or count of equivalent paths. Where two fragments meet, a constant is per site, and is to be multiplied by both coverages. The adsorbate's atoms vibrate harmonically on a rigid slab, with imaginary modes and those under 50 cm⁻¹ raised to that, which understates the entropy of what is loosely bound.", "°C": [200, 300, 400], "forward": {"rev-vdW-DF2_zero_point_change_to_the_top_eV": -0.15, "rev-vdW-DF2_prefactor_over_the_top_at_300_°C_per_s": "5.5e+12", "log10_rate_constant_per_s": {"rev-vdW-DF2": [8.3, 9.1, 9.7], "r²SCAN+rVV10": [8.5, 9.3, 9.8], "optB88-vdW": [7.2, 8.2, 8.9], "RPBE": [6.4, 7.5, 8.4], "range": [2.1, 1.8, 1.4], "range_without_RPBE": [1.3, 1.1, 0.9]}}, "backward": {"rev-vdW-DF2_zero_point_change_to_the_top_eV": 0.0, "rev-vdW-DF2_prefactor_over_the_top_at_300_°C_per_s": "5.5e+12", "log10_rate_constant_per_s": {"rev-vdW-DF2": [3.5, 5.2, 6.3], "r²SCAN+rVV10": [2.9, 4.7, 5.9], "optB88-vdW": [3.2, 4.9, 6.1], "RPBE": [3.4, 5.0, 6.2], "range": [0.6, 0.5, 0.4], "range_without_RPBE": [0.6, 0.5, 0.4]}}, "from_the_gas": {"about": "Of an ideal gas that is trapped at every collision, and then either leaves or takes this step, on 15 sites a nm².", "collisions_per_site_and_s_at_10_Pa": [9900.0, 9000.0, 8300.0], "log10_chance_per_collision": {"rev-vdW-DF2": [0.0, 0.0, 0.0], "r²SCAN+rVV10": [0.0, 0.0, 0.0], "optB88-vdW": [0.0, 0.0, 0.0], "RPBE": [0.0, 0.0, 0.0], "range": [0.0, 0.0, 0.0], "range_without_RPBE": [0.0, 0.0, 0.0]}}}, "in_rev-vdW-DF2": {"apart": {"CpH*": "C to 1 Rh (×4)", "(Cp)*": "C to 1 Rh (×5)", "H*": "H to 2 Rh"}, "along_the_path": {"before": {"eV_against_the_top_on_the_structures_mesh": -0.17, "parting_C7–H8_Å": 1.14, "bonded": "C to 1 Rh (×5)"}, "top": {"eV_against_the_top_on_the_structures_mesh": 0.0, "parting_C7–H8_Å": 1.54, "bonded": "C to 1 Rh (×5); H to 1 Rh"}, "after": {"eV_against_the_top_on_the_structures_mesh": -0.75, "parting_C7–H8_Å": 2.75, "bonded": "C to 1 Rh (×5); H to 2 Rh"}}, "at_the_top": {"bonds_to_the_slab_Å": {"C1–Rh(s)": [2.17], "C3–Rh(s)": [2.18], "C5–Rh(s)": [2.17], "C7–Rh(s)": [2.25], "H8–Rh(s)": [1.64], "C10–Rh(s)": [2.16]}, "own_bonds_Å": {"C1–C3": 1.48, "C3–C5": 1.43, "C5–C7": 1.49, "C1–C10": 1.47, "C7–C10": 1.46}, "bader_charge_e": -0.09, "bader_charges_e": {"C1": -0.09, "C3": -0.09, "C5": -0.09, "C7": -0.06, "C10": -0.09}, "work_function_eV": {"clean": 5.15, "with_it": 4.33}, "d_band_centre_of_the_bonded_atoms_when_clean_eV": -1.68, "largest_move_of_a_slab_atom_Å": 0.13, "wavenumbers_cm-1": "817i 104 132 139 319 356 371 494 584 626 733 742 763 772 839 871 915 928 961 1012 1029 1067 1221 1252 1264 1326 1354 1836 3034 3040 3082 3088 3101", "structure_Å": "C1 0.00 0.00 1.57; H2 -0.70 -0.80 1.84; C3 1.44 -0.13 1.85; H4 1.90 -1.09 2.11; C5 2.00 1.15 2.15; H6 2.95 1.32 2.66; C7 0.88 2.13 2.20; H8 1.14 3.28 1.19; H9 0.87 2.92 2.96; C10 -0.33 1.41 1.86; H11 -1.33 1.70 2.20; Rh(s) -0.10 -0.11 -0.60; Rh(s) 2.36 0.71 0.06; Rh(s) 0.23 2.50 0.07"}}, "notes": ["No barrier was sought between the gas and its adsorbed state."], "run_times": ["a search for a fragment's poses with the learned potential PET-MAD (83 atoms): 608 s on 16 vCPUs (AMD EPYC).", "a search for a step's saddles with the learned potential PET-MAD (83 atoms): 428 s on 16 vCPUs (Intel Xeon).", "rev-vdW-DF2 search for a saddle and its ends in our DFT code, with the learned potential PET-MAD choosing the steps (83 atoms): 726 s on 16 vCPUs (AMD EPYC).", "rev-vdW-DF2 relaxation of a slab in our DFT code (72 atoms): 34 s on 16 vCPUs (AMD EPYC).", "rev-vdW-DF2 single point on a slab in our DFT code, with a search for lower electronic states, 3 runs (72 to 83 atoms): 25 to 363 s each on 16 vCPUs (AMD EPYC).", "r²SCAN+rVV10 single point on a slab in our DFT code, with a search for lower electronic states, 2 runs (72 to 83 atoms): 122 to 177 s each on 16 vCPUs (AMD EPYC).", "optB88-vdW single point on a slab in our DFT code, with a search for lower electronic states, 2 runs (72 to 83 atoms): 38 to 58 s each on 16 vCPUs (AMD EPYC).", "RPBE single point on a slab in our DFT code, with a search for lower electronic states, 2 runs (72 to 83 atoms): 29 to 75 s each on 16 vCPUs (AMD EPYC, Intel Xeon).", "searches for saddles and their ends with a learned potential, and not DFT (83 atoms): 26 s on one shared H100.", "rev-vdW-DF2 force constants of an adsorbate by finite differences in our DFT code, 2 runs (83 atoms): 511 to 590 s each on 16 vCPUs (AMD EPYC)."]}